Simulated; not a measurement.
{"formula": "Ti2SnC", "space_group": "P6_3/mmc", "property": "relaxed structure and ground state", "method": {"name": "BEEF-vdW", "program": "VASP 6.6.1", "in_general": "The crystal is relaxed with density functional theory in VASP, a plane-wave PAW code, using BEEF-vdW, a nonlocal van der Waals functional that was trained on molecules, solids and surfaces, with spin. DFT starts from a learned potential's guess (PET-MAD or PET-OMat) where that lies near the starting structure, and from the starting structure too where the guess goes far. A few collinear magnetic orders are tried wherever a moment survives, and the relaxation keeps the starting symmetry unless such an order lowers it. All this is at 0 K, for perfectly ordered crystals, without zero-point energy, spin–orbit coupling or a Hubbard U. VASP gives the energies, forces and stresses, and our own optimiser moves the atoms and the cell, with the stress corrected for the finite cutoff."}, "values": {"volume_Å3_per_atom": 15.07, "density_g_per_cm3": 6.24, "formation_energy_eV_per_atom": -0.687, "band_gap_eV": 0.0, "magnetic_order": "none"}, "structure": {"cell": {"a": 3.177, "c": 13.795}, "sites": [["Ti", "4f", "1/3", "2/3", 0.5806], ["Sn", "2c", "1/3", "2/3", 0.25], ["C", "2a", 0, 0, 0]], "relaxed_in": "BEEF-vdW", "starting_structure": "a calculated one from the Materials Project", "before_relaxation": {"space_group": "P6_3/mmc", "cell": {"a": 3.17, "c": 13.695}, "sites": [["Ti", "4f", "1/3", "2/3", 0.5813], ["Sn", "2c", "1/3", "2/3", 0.25], ["C", "2a", 0, 0, 0]]}}, "notes_on_the_results": {"notes": ["Relaxed Ti₂SnC: space group P6_3/mmc, 8 atoms in the primitive cell, 15.07 Å³ per atom, 6.24 g/cm³", "Neighbours: Ti has 3 C at 2.15 Å, 9 Ti (3 at 2.88 and 6 at 3.18 Å) and 3 Sn at 2.97 Å. Sn has 6 Ti at 2.97 Å and 6 Sn at 3.18 Å [anticuboctahedron]. C has 6 Ti at 2.15 Å [CTi₆ octahedron, angles 84 to 96°].", "Formation energy: −0.687 eV per atom, from hcp Ti (space group P6_3/mmc), grey Sn (space group Fd-3m) and graphite (space group P6_3/mmc).", "Magnetism: no moments. No lower state came from starting with parallel spins.", "Band gap (BEEF-vdW): none, so it is a metal. The density of states at the Fermi level, averaged over about 0.1 eV, is 0.45 per eV per atom."]}, "run_times": {"this_calculation": ["VASP, BEEF-vdW single point, 4 runs (8 atoms): from 54 s (300 k-points, light settings) to 1.7 min (300 k-points, spin-polarised, light settings) on 16 vCPUs, summing to 4.7 min.", "The learned potential PET-OMat, finite-difference Hessian to precondition DFT's relaxation, 2 runs (8 atoms): 14 to 16 s each on 4 vCPUs (AMD EPYC).", "VASP, BEEF-vdW relaxation, 2 runs (8 atoms): 3.2 min (441 k-points, 3 steps) and 3.9 min (243 k-points, 4 steps) on 16 vCPUs.", "VASP, BEEF-vdW single point with band energies (8 atoms, 432 k-points, bands at 114 k-points): 3.3 min on 16 vCPUs (Intel Xeon).", "Together these used 4.1 vCPU-hours."]}}